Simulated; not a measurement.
{"formula": "TlNi2Se2", "space_group": "I4/mmm", "property": "magnetic ordering temperature, exchange couplings and magnons", "method": {"name": "r²SCAN linear response, with a classical Monte Carlo", "program": "The DFT code and UppASD 6.0.2"}, "notes": ["The spins are turned slightly, with all the electrons free to relax, and the energy is mapped on E = −Σ J e·e over pairs of unit vectors, so a positive J favours parallel spins.", "The Curie–Weiss temperature is much rougher than an ordering temperature, and can have the wrong sign where couplings compete.", "A coupling's neighbours are the number of such pairs that an atom of its first site has, on average.", "The values leave out spin–orbit coupling.", "The remaining notes are on the crystal's structure and ground state.", "r²SCAN can give a metal moments that are too large, or that the real one lacks, and can choose the wrong order."], "caution": "Some of these results are doubtful; see the notes after them.", "values": {"neel_temperature_K": 292, "mean_field_temperature_K": 523, "curie_weiss_temperature_K": 470, "model_keeps_the_order": true, "magnon_bandwidth_meV": 538, "mean_spins_with_what_they_induce_μB": {"Ni": 0.94}, "chief_couplings": [{"pair": "Ni–Ni", "distance_Å": 2.63, "neighbours": 4, "spins": "parallel", "J_meV": 35.2}, {"pair": "Ni–Ni", "distance_Å": 3.72, "neighbours": 4, "spins": "parallel", "J_meV": -2.4}, {"pair": "Ni–Ni", "distance_Å": 5.26, "neighbours": 4, "spins": "parallel", "J_meV": 4.3}, {"pair": "Ni–Ni", "distance_Å": 5.88, "neighbours": 8, "spins": "parallel", "J_meV": -1.7}, {"pair": "Ni–Ni", "distance_Å": 7.44, "neighbours": 4, "spins": "parallel", "J_meV": -1.3}, {"pair": "Ni–Ni", "distance_Å": 11.07, "neighbours": 8, "spins": "opposed", "J_meV": 0.39}, {"pair": "Ni–Ni", "distance_Å": 11.07, "neighbours": 8, "spins": "opposed", "J_meV": -0.12}]}, "structure": {"cell": {"a": 3.721, "c": 14.603}, "sites": [["Tl", "2a", 0, 0, 0], ["Ni", "4d", 0, 0.5, 0.25], ["Se", "4e", 0, 0, 0.3517]], "relaxed_in": "r²SCAN", "starting_structure": "a measured one from the Crystallography Open Database"}, "measured": ["Measurements find no magnetic order (quoted by Liu et al., arXiv:1811.00243, 2018)."], "ground_state": {"method": "r²SCAN", "program": "dft", "energy_above_hull_meV_per_atom": 39, "magnetic_order": "antiferromagnetic"}, "notes_on_the_results": {"notes": ["In this calculation it is a metal. The moment on Se (0.14 μB) counts as induced, and not as a spin. Induced moments are by Hirshfeld's partitioning.", "All of one atom's couplings add up to: Ni +135 meV. In such a sum each counts as positive where it favours this order. The model fades them out between 12 and 24 Å, and each sum is of the faded ones, though the chief couplings are given whole. In the model, parallel spins lie 6.9 meV per spin above this order, with the structure held.", "In the model this order is stable against every small turn, so no spiral, canting or other order lies lower.", "Moments this small change their size as they turn, which the model leaves out, so the temperatures may be wrong by a factor of two or more.", "The magnons are from linear spin-wave theory without anisotropy, and long waves travel at 18 km/s. But the long waves depend too much on distant couplings for that to be given as a value. The higher magnons would be broadened by the electrons' spin flips. The model holds these small moments at a fixed size, so its magnons may be far off.", "The response is on a k-mesh of 676 points, with a smearing of 0.1 eV.", "A metal's distant couplings converge slowly. In our test on 142 metals of up to 16 atoms, by the force theorem, a k-mesh 1.5 times as fine, with the couplings faded out by 36 Å, changed the mean-field temperature by a median 1%. It changed those stiffnesses and magnon speeds that we would give as values by a median 3%, and one in ten by over 14%, and it reversed the order's stability against small turns in 9 of the metals.", "The remaining notes are on the crystal's structure and ground state.", "Its cell's c ends 9% longer than in the measured structure from which it began, which is beyond the usual error."]}, "run_times": {"this_property": ["r²SCAN single point (10 atoms, 72 k-points, spin-polarised, light settings): 12 s on 4 vCPUs (AMD EPYC).", "r²SCAN single point with exchange couplings (10 atoms, 676 k-points, spin-polarised): 5.3 min on 16 vCPUs (Intel Xeon).", "UppASD, classical Heisenberg Monte Carlo temperature scan with the model's ground state and spin waves (4 spins and 2,340 couplings per cell, supercells of some thousands of spins): 5.6 min on 4 vCPUs (AMD EPYC).", "Together these used 1.8 vCPU-hours."]}}